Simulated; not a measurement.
{"property": "adsorption energy", "adsorbate": "H2Se", "adsorbate_name": "hydrogen selenide", "adsorbate_formula": "H2Se", "surface": "α-cristobalite SiO₂(101) with 4.9 single silanols per nm²", "series": ["Adsorption of the hydrides of Ge, As, Se and Br on α-cristobalite SiO₂(101) with 4.9 single silanols per nm², changing the element", "Adsorption of the hydrides of group 16 on α-cristobalite SiO₂(101) with 4.9 single silanols per nm², changing the element", "Adsorption of H2Se on hydroxylated crystalline oxides, changing the oxide", "Adsorption of H2Se on hydroxylated SiO₂, changing its form and face", "Adsorption of H2Se on the metals, nitrides and oxides that meet in selective deposition, changing the surface"], "definition": "The energy of the slab with one adsorbate, less those of the relaxed clean slab and the free adsorbate, so that a negative one means binding. It has no zero-point, thermal or spin–orbit term.", "method": "Plane-wave PAW DFT, with a dipole correction and Gaussian smearing of 0.01 eV, extrapolated to none. r²SCAN+rVV10 relaxed the slabs at a cutoff of 570 eV with the Γ point. rev-vdW-DF2, RPBE-D3, HSE06-D3 and ωB97M-V are self-consistent single points on those structures, at 510 eV (570 for ωB97M-V). D3 is the dftd3 library's, with zero damping for RPBE and Becke–Johnson damping for HSE06. The free adsorbate is in a box, at Γ. The DFT code's cutoffs are the middle of a smooth edge, and its single points have its search for lower electronic states. The slab's runs have no spin, and that with the adsorbate was tested for a magnetic state.", "slab": "The slab was cut from the bulk crystal, with two sheets of tetrahedra. Its lowest layers are held at the bulk's places, and their cut bonds are capped with H. Its top was annealed with the learned potential PET-MAD-S 1.6, and r²SCAN+rVV10 then chose among several forms. Its cell has 64 O, 32 Si and 16 H, and one adsorbate on one side, which is 0.61 per nm².", "search": "The learned potential PET-MAD with D3 proposed poses from 80 starts and 24 further moves. DFT took a few steps in 10 trials, and went on to relax 4. The search was for the whole molecule, and didn't look for its reactions, whose products may lie much lower. Starts were put in contact, so a barrier may lie between the gas and a structure here.", "known_errors": "Against 14 measured energies of small molecules on hydroxylated silica, r²SCAN+rVV10 failed our check. It missed them by 0.51 eV on average (95% of their mean), mostly binding too strongly, and changes between like cases by 0.30 eV (326%). The other methods' errors in the energies were 83% in rev-vdW-DF2, 78% in RPBE-D3, 101% in HSE06-D3 and 93% in ωB97M-V. All but one of those cases set a powder against the best site of a small patch of glass, which has deep hollows and strained Si. They leave out additions across a Si–O bond, by a rule made after the first results. On quartz, the one crystal, r²SCAN+rVV10's error was 5%. None of those adsorbates had Se. In 76 adsorptions of molecules on silicon and, less often, its oxide and nitride, mostly weak ones, the mean differences from our values corrected to CCSD(T) were 8% (0.05 eV) for r²SCAN+rVV10, 10% for rev-vdW-DF2, 12% for ωB97M-V, 15% for RPBE-D3 and 17% for HSE06-D3. In 70 random cases, two searches that were at least as thorough as this one differed by over 0.05 eV in five (by up to 1.2 eV, or about 50%), and in a sixth only one of them found a minimum with the molecule whole. So a lower structure is missed in a few per cent or more. In 25 cases, 1.3 to 2 times the area moved the energy by 0.02 eV on average (1%), and 0.19 at most. In 27 cases on nine crystalline faces, a slab half as thick again moved it by 0.01 eV on average (1%) and 0.08 at most, but on rutile TiO₂(110) the thickness moved it by up to 0.3 eV (12%).", "adsorption_energy_eV": {"r²SCAN+rVV10": -0.4, "rev-vdW-DF2": -0.36, "RPBE-D3": -0.38, "HSE06-D3": -0.46, "ωB97M-V": -0.37}, "agreement": "The 5 functionals agree on the sign. They span 0.10 eV, or 25% of r²SCAN+rVV10's value.", "in_r²SCAN+rVV10": {"geometry": {"about": "A bond here is a distance within 0.4 Å of the sum of two covalent radii, or 0.3 Å with H.", "binding": "No atom of it is within bonding distance of the surface. It accepts 1 hydrogen bond.", "hydrogen_bonds_ang": [{"surface O–H···Se": 2.49}], "height_of_its_lowest_Se_over_the_outermost_O_ang": 1.53, "its_most_changed_bonds_free_and_adsorbed_ang": {"Se–H": [[1.463, 1.467], [1.463, 1.467]]}, "largest_move_in_the_slab_but_for_H_ang": {"O": 0.37}, "shortest_distance_to_its_periodic_images_ang": 11.15}, "parts_of_the_energy_eV": {"straining_the_slab": 0.07, "straining_the_adsorbate": 0.0, "joining_the_two_in_those_shapes": -0.47}, "rVV10's_term_within_the_whole_eV": -0.13, "bader_charges_e": {"net_on_the_adsorbate's_atoms": 0.05, "at_its_closest_bonds_before_and_after": {"surface H (which had bonds to 1 O)": [0.62, 0.6], "adsorbate Se (which had bonds to 2 H)": [0.15, 0.12]}}, "dipole_of_the_free_adsorbate_debye": 0.66, "shift_of_the_vacuum_level_on_adsorption_eV": -0.02, "vibrations": {"about": "Harmonic and unscaled. The slab is fixed. Modes against the surface are rough, and those under 100 cm⁻¹ aren't listed.", "free_per_cm": [2440, 2426, 1061], "adsorbed_per_cm": [2410, 2400, 1060, 311, 281], "change_of_zero_point_energy_on_adsorption_eV": 0.05}, "structure": {"about": "In Å, from the slab's nearest atom, with z along the outward normal.", "cell_ang": [[12.857, 0.0, 0.0], [-2.052, 12.692, 0.0], [0.0, 0.0, 25.0]], "adsorbate": ["Se 2.40 -0.94 2.88", "H 3.11 -1.89 2.02", "H 1.35 -0.77 1.87"], "nearest_atoms_of_the_slab": ["O 0.00 0.00 0.00", "O 3.70 -3.17 0.00", "H 3.70 0.82 1.71", "O 2.48 0.14 -0.85", "O -1.58 -1.71 1.33", "Si 2.43 -4.17 -0.09", "O 2.08 -4.87 1.33", "O 4.83 -0.80 -0.50", "Si 1.01 0.79 -0.99", "Si -1.29 -0.99 -0.09", "H -1.35 -2.65 1.41", "O 4.10 1.32 0.97", "Si 4.74 -2.35 -0.95", "O 1.12 -3.29 -0.46", "Si 3.99 0.58 -0.47"]}}, "orbital_levels_from_the_vacuum_eV": {"about": "A thin slab's edges differ from a thick crystal's, and may be those of either face. An empty level within 1.2 eV of the vacuum is left out.", "r²SCAN+rVV10": {"clean_slab_over_the_whole_zone": {"highest_filled": -8.31, "lowest_empty": -1.59}, "free_adsorbate": {"highest_filled": -6.19}, "with_the_adsorbate_on_the_mesh": {"highest_filled": -6.82, "lowest_empty": -1.59, "shares_of_those_on_the_adsorbate": [0.86, 0.08]}}, "HSE06": {"clean_slab_over_the_whole_zone": {"highest_filled": -9.17, "lowest_empty": -1.4}, "free_adsorbate": {"highest_filled": -6.74}, "with_the_adsorbate_on_the_mesh": {"highest_filled": -7.31, "lowest_empty": -1.43, "shares_of_those_on_the_adsorbate": [0.86, 0.13]}}}, "runs_below": "They are those on the slab with its adsorbate, and any that ran out of memory. The references' had like inputs, and are left out with their warnings. The first steps were stopped after six on purpose, which the DFT code can call a failure.", "run_times": ["search for poses with the learned potential PET-MAD-S 1.6.0 and D3 (115 atoms): 1,021 s on 16 vCPUs (AMD EPYC).", "r²SCAN+rVV10 first steps from several poses in the DFT code, 3 runs (115 atoms): 136 to 311 s each on 8 vCPUs (AMD EPYC).", "r²SCAN+rVV10 relaxation, 2 runs (115 atoms): 89 to 130 s each on 8 vCPUs (AMD EPYC).", "r²SCAN+rVV10 forces at displaced structures, for vibrations, in the DFT code (115 atoms): 597 s on 8 vCPUs (AMD EPYC).", "r²SCAN+rVV10 single point, 2 runs (115 atoms): 110 to 179 s each on 8 vCPUs (AMD EPYC).", "rev-vdW-DF2 and RPBE single points (115 atoms): 39 s on 8 vCPUs (AMD EPYC).", "HSE06 single point (115 atoms): 12 s on one H200.", "ωB97M-V single point (115 atoms): 19 s on one H200."]}